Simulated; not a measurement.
{"formula": "Li2Cr2SnO6", "space_group": "Cmce", "property": "Bader charges", "method": {"name": "r²SCAN+U (U = 1 eV on Cr), with Bader's analysis of the density", "program": "our DFT code", "known_error": "In our tests on over 100 crystals, our DFT code's and VASP's mean charges of an element differed by 0.01 e in the median, and by about 0.3 e at most, in perchlorates, where our DFT code's match a calculation with all the electrons."}, "notes": ["Sites are numbered by element in the order of the structure's list, and are given only where an element's atoms differ by 0.05 e or more.", "A Bader charge is not an oxidation state: in a salt it's usually smaller, and in an alloy it also counts how the atoms share the space.", "Our own script averages the atoms' charges, and gives any maximum of the density on a bond between two like atoms of a non-metal or metalloid to those atoms.", "The values leave out spin–orbit coupling.", "The remaining notes are on the crystal's structure and ground state.", "In our tests on oxides, the gap in r²SCAN with a U missed measured ones by 0.5 eV on average, and was about as often too wide as too narrow.", "r²SCAN+U can choose the wrong magnetic order, or give one to a crystal that really has none."], "structure": {"cell": {"a": 9.081, "b": 5.18, "c": 10.059}, "sites": [["Li", "8e", 0.25, 0.0995, 0.25], ["Cr", "8d", 0.3363, 0, 0], ["Sn", "4a", 0, 0, 0], ["O", "8f", 0, 0.1605, 0.5999], ["O", "16g", 0.1757, 0.1675, 0.893]], "relaxed_in": "r²SCAN+U (U = 1 eV on Cr)", "starting_structure": "a calculated one from the Alexandria database"}, "values": {"mean_charges_e": {"Li": 0.91, "Cr": 1.82, "Sn": 2.51, "O": -1.33}, "charges_of_unlike_sites_e": {"O1": -1.26, "O2": -1.36}, "mean_basin_volumes_Å3": {"Li": 3.3, "Cr": 7.7, "Sn": 10.2, "O": 14.3}}, "ground_state": {"method": "r²SCAN+U", "program": "our DFT code", "energy_above_hull_meV_per_atom": 106, "magnetic_order": "antiferromagnetic"}, "run_times": {"this_property": ["Our DFT code, r²SCAN+U single point with Bader charges (44 atoms, 90 k-points, spin-polarised): 39 s on 16 vCPUs (AMD EPYC)."]}}